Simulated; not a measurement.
{"step": "AlH(CH3)2* → AlH(CH3)* + CH3*", "covered_by": "Cl*, 12 in the cell, or 8.6 a nm²", "face": "Al₃Ta(110)", "about": "Part of a network of reactions for the thermal atomic layer deposition of Al3Ta on itself. The slab was cut from the crystal at rev-vdW-DF2's lattice (a = 3.846, c = 8.550 Å), and is 8.1 Å thick, with its lowest 57% of atoms held and Al outermost. In rev-vdW-DF2 it had the lowest surface energy of 23 endings of 9 low-index faces that aren't polar, each in its smallest cell, at chemical potentials midway between those of the film's equilibria with its two neighbouring solids. In rev-vdW-DF2's tests of this slab with Cl, CO and an adatom, a finer k-mesh than the energies' moved an energy of adsorption by up to 0.01 eV (0.7%), a wider cell (where the site was the same) by 0.01 eV (0.6%), and more held layers by 0.04 eV (2.3%), where the percentages are of those energies' mean size.", "method": "Plane-wave PAW DFT in our DFT code. rev-vdW-DF2 made the structures and vibrations, from starts that learned potentials proposed, and r²SCAN+rVV10, optB88-vdW and RPBE are single points on those structures. optB88-vdW is close kin to rev-vdW-DF2, so their agreement shows little. RPBE has no dispersion, so it binds large fragments too weakly, to the slab and to each other. A star marks what is adsorbed. Energies are electronic, with no zero-point energy unless they say so. PET-MAD ran with D3 dispersion. The slab is Al66Ta18, with its lowest 48 atoms held, in a cell of 1.40 nm² by 27.5 Å, with a dipole correction. Its k-mesh is 2×2 shifted for structures and 3×3 for energies, which are extrapolated from a Gaussian smearing of 0.2 eV. Each energy had a search for lower electronic states. rev-vdW-DF2's also tested for a magnet, and the other methods have spin only where it found one. In a bond or a structure the slab's atoms are marked (s) and the layer's (l), and z is from the slab's highest atom under the layer alone. Atoms count as bonded within 1.22 times the sum of their covalent radii plus 0.1 Å, and hollows of different stacking aren't told apart. Wavenumbers are with the slab held still, so by the reduced mass the stretch of a bond to one of its atoms is too low, by up to about half where that atom is much the lighter. The layer is held still too, so the stretch of a heavy atom's bond to one of its light atoms can be several times too low. The layer's copies are spectators, and whatever the equation names is added to them. Every structure has that same count, which stay whole on the slab but are arranged anew, and its energy is taken against the layer alone, as its own search arranged it, which needn't be the lowest way. What is added can squeeze the spectators into the rest of a small cell, which can cost more than on a wide face at this coverage. Only a metal atom that is added, bare or in a complex, may bond to spectators, and not if one of its ligands is their like. Any other bond to one counts as another species, and so as another step. Whether such a layer would form, or last at a process's temperature, isn't tested here. Each reactant and product is at its lowest found, in a cell of its own with the whole layer. But AlH(CH3)2* was sought by landing the free molecule, so a lower form may lie behind a barrier. A path may pass through such a form, and the values still count from the given one.", "the_layer_alone_in_rev-vdW-DF2": {"copies_by_their_bonds": {"Cl to 2 Al": 7, "Cl to 2 Al and 1 Ta": 3, "Cl to 1 Al": 2}, "it_rebuilds_the_face": "It moves atoms of the slab by up to about 1.6 Å."}, "search": "The learned potential PET-MAD began 18 scans and 40 guesses with the bonds half made, tried tops in 64 further arrangements of the spectators, and refined the lowest.", "known_errors": ["Against 15 barriers of small molecules on Ru, Rh, Ir and NiAl, derived from measurements (three are those of functionals that match molecular beams, one of them RPBE), the mean absolute error was 0.41 eV (46% of the mean size) in rev-vdW-DF2, 0.50 (55%) in r²SCAN+rVV10, 0.35 (39%) in optB88-vdW and 0.16 (18%) in RPBE. On average rev-vdW-DF2 put the 7 from the gas 0.56 eV (77%) too low, the 5 splittings on the surface 0.29 eV (31%) too low and the 3 recombinations 0.28 eV (22%) too high. In rev-vdW-DF2, 29 differences between them of over 0.2 eV (0.87 on average) were 58% off, and 86% had the right sign. So rev-vdW-DF2 missed our pass mark (0.2 eV and 25%, with differences under 50% off and 85% right in sign). RPBE met it. Trends between faces are barely tested. No measured case had a halogen, a precursor or a large ligand, or was on Mo or a silicide.", "In all 26 whole reactions that were checked against tabulated enthalpies (of metal halides, carbonyls and RuO₄), all four methods put the way from the gaseous precursor to the film too far uphill, by a mean 1.6 to 1.9 eV a molecule (47% to 57% of the mean size). Their spread doesn't show this error, and how it's shared among the steps is unknown.", "That check is of clean faces. Among spectators only two values were checked, water's binding among O on Ru and CO's barrier to burning among O on Rh (with 0.44 of a layer, against the measured 0.5), and the mean absolute error was 0.18 eV (20% of the mean size) in rev-vdW-DF2, 0.33 (37%) in r²SCAN+rVV10, 0.18 (21%) in optB88-vdW and 0.27 (30%) in RPBE. These are too few for a pass.", "A lower arrangement may exist. A fragment that is no step's reactant has seldom had such a start.", "Of 161 random states and tops on covered faces, a search twice as long from another seed found one lower by over 0.1 eV for 29 (18%), by 1.12 eV at most, and only a higher one for 25. It found one for 1 of the 2 that had none.", "In 14 random cases with no spin in the narrower cells, VASP's r²SCAN+rVV10 gave the saddles' heights over their two ends within 0.008 eV of this program's on average (1.0% of their mean size), and 0.04 eV at worst."], "outcome": "Its barrier is unknown, which doesn't show that the step is slow. At the top that was found, a spectator had reacted or been pushed off, or an atom of the slab had left its site. That may mean that the layer leaves it no room or reacts with it, or only that the search failed.", "reaction_energy_eV": {"covered": {"r²SCAN+rVV10": 0.64, "optB88-vdW": 0.6, "RPBE": 0.47, "signs": "agree"}, "clean": {"rev-vdW-DF2": 0.29, "r²SCAN+rVV10": 0.41, "optB88-vdW": 0.27, "RPBE": 0.15}}, "doubts": ["Some of these results are doubtful; see the notes after them."], "notes_on_the_results": {"doubts": ["AlH(CH3)2*, with the layer, moves an atom of the slab by about 2.07 Å, so it doesn't simply lie on the face as that was cut.", "AlH(CH3)*, with the layer, moves an atom of the slab by about 1.67 Å, so it doesn't simply lie on the face as that was cut.", "In rev-vdW-DF2 1 of 5 starts of AlH(CH3)* didn't stay as they were. The lowest of those became Al(CH3)* + H*, 0.30 eV above the given state, which may be short-lived.", "CH3*, with the layer, moves an atom of the slab by about 1.79 Å, so it doesn't simply lie on the face as that was cut."]}, "run_times": ["a search for a fragment's layers with the learned potential PET-MAD (108 atoms): 2,797 s on 16 vCPUs (AMD EPYC).", "anneals by molecular dynamics, and relaxations with a learned potential, and not DFT (96 atoms): 98 s on one shared H100.", "relaxations with a learned potential, and not DFT (96 atoms): 2 s on one shared H100.", "rev-vdW-DF2 relaxation of a slab in our DFT code, 4 runs (96 atoms): 122 to 276 s each on 16 vCPUs (AMD EPYC).", "rev-vdW-DF2 single point on a slab in our DFT code, with a search for lower electronic states, 3 runs (96 to 106 atoms): 73 to 410 s each on 16 vCPUs (AMD EPYC, Intel Xeon).", "a search for a fragment's poses with the learned potential PET-MAD (94 atoms): 1,021 s on 16 vCPUs (Intel Xeon).", "a search for a step's saddles with the learned potential PET-MAD, 2 runs (94 to 106 atoms): 1,071 to 1,364 s each on 16 vCPUs (AMD EPYC).", "a search for a fragment's poses among spectators with the learned potential PET-MAD (106 atoms): 2,559 s on 16 vCPUs (Intel Xeon).", "rev-vdW-DF2 search for a saddle and its ends in our DFT code, with the learned potential PET-MAD choosing the steps (106 atoms): 971 s on 16 vCPUs (Intel Xeon).", "r²SCAN+rVV10 single point on a slab in our DFT code, with a search for lower electronic states, 2 runs (96 to 106 atoms): 189 to 197 s each on 16 vCPUs (AMD EPYC).", "optB88-vdW single point on a slab in our DFT code, with a search for lower electronic states, 2 runs (96 to 106 atoms): 90 to 221 s each on 16 vCPUs (AMD EPYC, Intel Xeon).", "RPBE single point on a slab in our DFT code, with a search for lower electronic states, 2 runs (96 to 106 atoms): 45 to 81 s each on 16 vCPUs (AMD EPYC, Intel Xeon).", "rev-vdW-DF2 force constants of an adsorbate by finite differences in our DFT code, 2 runs (106 atoms): 477 to 757 s each on 16 vCPUs (AMD EPYC, Intel Xeon)."]}